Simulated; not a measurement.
{"formula": "CuNiFe2Cr8S16", "space_group": "R3m", "property": "electric field gradients and quadrupole couplings", "method": {"name": "r²SCAN", "program": "our DFT code", "known_error": "In our tests on 74 crystals, none a known magnet or with a U, 83 quadrupole couplings lay typically 10% from the measured ones, but small ones can be far off, and in four salts with nearly degenerate d orbitals Fe's Mössbauer splittings were mostly 1.6 to 3 times too large."}, "notes": ["The gradients are for atoms at rest. Vzz is the tensor's principal value of largest size. A coupling is the size of eQVzz/h, for the isotope's tabulated quadrupole moment Q (Stone, IAEA, INDC(NDS)-0833, 2021). A site's number counts its element's sites in the structure's order.", "The gradient at Ni is less sure than the known error says. In our repeats of gradients over 0.3 × 10²¹ V/m² that passed our other checks, our DFT code's and VASP's sizes differed by over a quarter at 17 of 48 sites of Ni and 12 of 44 of Ir, against 4% of all others.", "The gradients are those of the magnetic state, whose order, uneven filling of the orbitals or slight distortion can give a site a gradient or an asymmetry that the structure's symmetry forbids. Where it makes a site's atoms differ, the largest is given. An NQR line leaves out the hyperfine field of that order, which would split it.", "The remaining notes are on the crystal's structure and ground state.", "r²SCAN's large moments can open a gap in a chalcogenide or pnictide of Fe, Co or Ni that is really a metal, as FeSe is, though a real gap may also be over twice as wide.", "r²SCAN can choose the wrong magnetic order, or give one to a crystal that really has none."], "caution": "Some of these results are doubtful; see the notes after them.", "structure": {"cell": {"a": 7.012, "c": 34.177}, "sites": [["Cu", "3a", 0, 0, 0.0004], ["Ni", "3a", 0, 0, 0.5013], ["Fe", "3a", 0, 0, 0.1251], ["Fe", "3a", 0, 0, 0.6253], ["Cr", "3a", 0, 0, 0.3136], ["Cr", "3a", 0, 0, 0.8133], ["Cr", "9b", 0.1637, 0.8363, 0.396], ["Cr", "9b", 0.1639, 0.8361, 0.8954], ["S", "3a", 0, 0, 0.1914], ["S", "3a", 0, 0, 0.4348], ["S", "3a", 0, 0, 0.6919], ["S", "3a", 0, 0, 0.9335], ["S", "9b", 0.1569, 0.8431, 0.2695], ["S", "9b", 0.1567, 0.8433, 0.7697], ["S", "9b", 0.177, 0.823, 0.5214], ["S", "9b", 0.1777, 0.8223, 0.0225]], "relaxed_in": "r²SCAN", "starting_structure": "a calculated one from the Materials Project"}, "values": {"sites": {"Cu": {"Vzz_1e21_V_per_m2": 0.009, "asymmetry": 0.0, "Vzz_axis": "along c (towards a neighbouring S)", "isotope": "63Cu", "quadrupole_coupling_size_MHz": 0.048, "highest_NQR_line_MHz": 0.024}, "Ni": {"Vzz_1e21_V_per_m2": 17.1, "asymmetry": 0.0, "isotope": "61Ni", "quadrupole_coupling_size_MHz": 67.1, "highest_NQR_line_MHz": 33.6}, "Fe1": {"Vzz_1e21_V_per_m2": -0.032, "asymmetry": 0.0}, "Fe2": {"Vzz_1e21_V_per_m2": 0.43, "asymmetry": 0.0}, "Cr1": {"Vzz_1e21_V_per_m2": -0.58, "asymmetry": 0.0, "isotope": "53Cr", "quadrupole_coupling_size_MHz": 2.1, "highest_NQR_line_MHz": 1.05}, "Cr2": {"Vzz_1e21_V_per_m2": -0.4, "asymmetry": 0.0, "isotope": "53Cr", "quadrupole_coupling_size_MHz": 1.45, "highest_NQR_line_MHz": 0.723}, "Cr3": {"Vzz_1e21_V_per_m2": 0.72, "asymmetry": 0.9, "isotope": "53Cr", "quadrupole_coupling_size_MHz": 2.61, "highest_NQR_line_MHz": 1.47}, "Cr4": {"Vzz_1e21_V_per_m2": -0.57, "asymmetry": 0.28, "isotope": "53Cr", "quadrupole_coupling_size_MHz": 2.07, "highest_NQR_line_MHz": 1.05}, "S1": {"Vzz_1e21_V_per_m2": 2.1, "asymmetry": 0.0, "isotope": "33S", "quadrupole_coupling_size_MHz": 3.52, "highest_NQR_line_MHz": 1.76}, "S2": {"Vzz_1e21_V_per_m2": 1.73, "asymmetry": 0.0, "isotope": "33S", "quadrupole_coupling_size_MHz": 2.89, "highest_NQR_line_MHz": 1.45}, "S3": {"Vzz_1e21_V_per_m2": 1.94, "asymmetry": 0.0, "isotope": "33S", "quadrupole_coupling_size_MHz": 3.25, "highest_NQR_line_MHz": 1.63}, "S4": {"Vzz_1e21_V_per_m2": 0.85, "asymmetry": 0.0, "isotope": "33S", "quadrupole_coupling_size_MHz": 1.43, "highest_NQR_line_MHz": 0.717}, "S5": {"Vzz_1e21_V_per_m2": 1.91, "asymmetry": 0.08, "isotope": "33S", "quadrupole_coupling_size_MHz": 3.2, "highest_NQR_line_MHz": 1.6}, "S6": {"Vzz_1e21_V_per_m2": 2.25, "asymmetry": 0.05, "isotope": "33S", "quadrupole_coupling_size_MHz": 3.78, "highest_NQR_line_MHz": 1.89}, "S7": {"Vzz_1e21_V_per_m2": 1.16, "asymmetry": 0.36, "isotope": "33S", "quadrupole_coupling_size_MHz": 1.94, "highest_NQR_line_MHz": 0.993}, "S8": {"Vzz_1e21_V_per_m2": 0.85, "asymmetry": 0.1, "isotope": "33S", "quadrupole_coupling_size_MHz": 1.42, "highest_NQR_line_MHz": 0.712}}}, "ground_state": {"method": "r²SCAN", "program": "our DFT code", "energy_above_hull_meV_per_atom": 0, "magnetic_order": "ferrimagnetic"}, "notes_on_the_results": {"notes": ["By Löwdin's projections, Cu's d orbitals hold 9.73 electrons, and dxy + dx²−y² − (dxz + dyz)/2 − dz² is 0.00, with z along the axis of Vzz. These counts move charge from anions to cations, so they compare only between sites with like neighbours, and to about 0.03 electron. A positive imbalance makes Vzz more positive, but uneven p orbitals, which aren't counted, often outweigh it.", "Where the asymmetry is near 1, Vzz's sign and axis say little."]}, "run_times": {"this_property": ["Our DFT code, r²SCAN single point with electric field gradients (28 atoms, 108 k-points, spin-polarised): 88 s on 16 vCPUs (AMD EPYC).", "Our DFT code, r²SCAN single point (28 atoms, 108 k-points, spin-polarised): 1.7 min on 16 vCPUs (AMD EPYC).", "Together these used 51 vCPU-minutes."]}}